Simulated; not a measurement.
{"formula": "C10H8CuN2O6PV", "space_group": "P-1", "property": "Bader charges", "method": {"name": "r²SCAN+rVV10, with Bader's analysis of the density", "program": "our DFT code", "known_error": "In our tests on over 100 crystals, our DFT code's and VASP's mean charges of an element differed by 0.01 e in the median, and by about 0.3 e at most, in perchlorates, where our DFT code's match a calculation with all the electrons."}, "notes": ["Sites are numbered by element in the order of the structure's list, and are given only where an element's atoms differ by 0.05 e or more.", "A Bader charge is not an oxidation state: in a salt it's usually smaller, and in an alloy it also counts how the atoms share the space.", "Our own script averages the atoms' charges, and gives any maximum of the density on a bond between two like atoms of a non-metal or metalloid to those atoms.", "The remaining notes are on the crystal's structure and ground state.", "r²SCAN binds monovalent Cu in oxides too weakly against divalent Cu and the metal, by about 0.1 eV for each Cu atom in our test against measurement. So it makes Cu₂O unstable against CuO and Cu, though the real one is stable.", "Without a U, the gap in r²SCAN+rVV10 of a compound with moments on an open d shell can be several times too narrow.", "r²SCAN+rVV10 can choose the wrong magnetic order, or give one to a crystal that really has none."], "values": {"mean_charges_e": {"N": -1.32, "H": 0.12, "Cu": 1.22, "V": 2.24, "C": 0.2, "P": 3.88, "O": -1.28}, "charges_of_unlike_sites_e": {"H1": 0.12, "H2": 0.15, "H3": 0.14, "H4": 0.13, "H5": 0.15, "H6": 0.1, "H7": 0.06, "H8": 0.1, "C1": 0.5, "C2": 0.55, "C3": -0.01, "C4": -0.02, "C5": -0.02, "C6": 0.5, "C7": 0.01, "C8": -0.02, "C9": 0.52, "C10": -0.01, "O1": -1.43, "O2": -0.93, "O3": -0.9, "O4": -1.49, "O5": -1.48, "O6": -1.43}, "mean_basin_volumes_Å3": {"N": 12.4, "H": 5.9, "Cu": 10.6, "V": 7.8, "C": 10.3, "P": 2.8, "O": 16.6}}, "structure": {"cell": {"a": 5.485, "b": 10.099, "c": 11.574, "alpha": 73.31, "beta": 80.01, "gamma": 87.45}, "sites": [["N", "2i", 0.0774, 0.2638, 0.157], ["N", "2i", 0.4039, 0.188, 0.2991], ["H", "2i", 0.0837, 0.4931, 0.6975], ["H", "2i", 0.0803, 0.7759, 0.978], ["H", "2i", 0.1533, 0.4278, 0.4338], ["H", "2i", 0.2565, 0.8575, 0.4783], ["H", "2i", 0.3094, 0.9439, 0.6563], ["H", "2i", 0.3828, 0.4376, 0.842], ["H", "2i", 0.386, 0.5869, 0.9848], ["H", "2i", 0.468, 0.3309, 0.5662], ["Cu", "2i", 0.3315, 0.1187, 0.1656], ["V", "2i", 0.1357, 0.8001, 0.247], ["C", "2i", 0.076, 0.3379, 0.2374], ["C", "2i", 0.0868, 0.7095, 0.9192], ["C", "2i", 0.0883, 0.5534, 0.7609], ["C", "2i", 0.2556, 0.523, 0.8422], ["C", "2i", 0.2567, 0.6035, 0.9212], ["C", "2i", 0.2551, 0.2913, 0.3211], ["C", "2i", 0.2733, 0.3452, 0.417], ["C", "2i", 0.3962, 0.8137, 0.534], ["C", "2i", 0.4249, 0.863, 0.6314], ["C", "2i", 0.4492, 0.2909, 0.4907], ["P", "2i", 0.3273, 0.109, 0.8907], ["O", "2i", 0.1263, 0.2069, 0.8299], ["O", "2i", 0.1225, 0.9361, 0.2967], ["O", "2i", 0.1222, 0.6635, 0.3623], ["O", "2i", 0.2459, 0.0696, 0.0279], ["O", "2i", 0.3661, 0.9878, 0.8372], ["O", "2i", 0.4355, 0.7962, 0.1466]], "relaxed_in": "r²SCAN+rVV10", "starting_structure": "a measured one from the Crystallography Open Database"}, "ground_state": {"method": "r²SCAN+rVV10", "program": "our DFT code", "energy_above_hull_meV_per_atom": 204, "magnetic_order": "antiferromagnetic"}, "run_times": {"this_property": ["Our DFT code, r²SCAN+rVV10 single point with Bader charges (58 atoms, 72 k-points, spin-polarised): 3.3 min on 16 vCPUs (AMD EPYC)."]}}